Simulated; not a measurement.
{"formula": "SrCa2Cl6", "space_group": "P-31m", "property": "spin–orbit splittings at the band edges", "method": {"name": "r²SCAN with spin–orbit coupling", "program": "dft", "known_error": "In our tests on 11 semiconductors with no atom heavier than tellurium, r²SCAN's split-off energies were typically 5% under the measured ones (in Carrier and Wei, arXiv:cond-mat/0403409), while its gaps are usually too narrow, and its spin splittings have had only one test against measurement (Sakano et al., arXiv:1205.3005)."}, "notes": ["The bands, and so the gap, were made self-consistent with spin–orbit coupling, with no atom moved.", "The crystal has an inversion, which with time reversal keeps every level twofold, so no band's spins are split.", "The remaining notes are on the crystal's structure and ground state.", "The gap of a halide in r²SCAN+rVV10 is typically 25 to 35% too narrow, by our tests."], "values": {"r²SCAN_gap_without_the_coupling_eV": 6.18, "r²SCAN_gap_with_the_coupling_eV": 6.17, "valence_top_at": "Γ", "conduction_bottom_at": "M", "valence_spin_splitting_meV": 0, "valence_spin_splitting_coefficient_α_eV_Å": 0, "conduction_spin_splitting_meV": 0, "conduction_spin_splitting_coefficient_α_eV_Å": 0}, "structure": {"cell": {"a": 6.973, "c": 6.171}, "sites": [["Sr", "1a", 0, 0, 0], ["Ca", "2d", "1/3", "2/3", 0.5], ["Cl", "6k", 0.3482, 0, 0.2573]], "relaxed_in": "r²SCAN+rVV10", "starting_structure": "a calculated one, made by putting other elements into a structure from the Materials Project or the Crystallography Open Database and relaxing it with the learned potential PET-OMat"}, "ground_state": {"method": "r²SCAN+rVV10", "program": "dft", "energy_above_hull_meV_per_atom": 31, "magnetic_order": "none"}, "notes_on_the_results": {"notes": ["Without the coupling, neither edge is a threefold level that lies clear of the other bands, so no split-off energy is given."]}, "run_times": {"this_property": ["r²SCAN single point, 2 runs (9 atoms): 10 s (4×4×4 k-mesh) and 15 s (150 k-points) on 4 vCPUs (Intel Xeon).", "r²SCAN single point with band energies, 2 runs (9 atoms, 4×4×4 k-mesh): 12 s (bands at 9 k-points) and 22 s (bands at 49 k-points) on 4 vCPUs (Intel Xeon).", "r²SCAN+SOC single point with band energies (9 atoms, 4×4×4 k-mesh, with a search for the band edges over many further k-points): 14 s on 16 vCPUs (Intel Xeon).", "Together these used 7.7 vCPU-minutes."]}}